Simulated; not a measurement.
{"formula": "Cr5Ga", "space_group": "Cmmm", "property": "magnetic moments under pressure", "method": {"name": "r²SCAN, from cells of slightly less and more volume with the shape and atoms relaxed, at 0 K", "program": "dft", "known_error": "In our tests of r²SCAN on three strongly magnetic metals, the net moment's fall with pressure was within 12% of the measured one in two of them, but three times too small in YFe₂, and in 29 crystals whose d ln m/d ln V was 1 or more, another meta-GGA found no magnetic order in half, and typically differed by a factor of two in the rest."}, "notes": ["r²SCAN can give V, Cr or Mn moments that are too large, or that the real metal lacks, and may then make it far too soft. In one test, on ten metals in which a third or more of the atoms were of those elements and had at least 1 μB, three bulk moduli were 24 to 43% below the measured ones, and the rest within 18%.", "The remaining notes are on the crystal's structure and ground state.", "r²SCAN puts the magnetic metals Cr, Fe and Co too low in energy beside many of their compounds, so one that has been made can seem unstable, most of all where that element is among its competing phases.", "r²SCAN can give a metal moments that are too large, or that the real one lacks, and can choose the wrong order.", "r²SCAN's large moments on Cr made several metals' volumes over 5% too large in our tests."], "values": {"log_moment_slope_with_log_volume": 1.43, "hydrostatic_bulk_modulus_GPa": 110}, "structure": {"cell": {"a": 4.219, "b": 12.648, "c": 2.997}, "sites": [["Cr", "2a", 0, 0, 0], ["Cr", "4i", 0, 0.3301, 0], ["Cr", "4j", 0, 0.1653, 0.5], ["Ga", "2c", 0.5, 0, 0.5]], "relaxed_in": "r²SCAN", "starting_structure": "a calculated one from the Alexandria database"}, "ground_state": {"method": "r²SCAN", "program": "dft", "energy_above_hull_meV_per_atom": 18, "magnetic_order": "ferrimagnetic"}, "notes_on_the_results": {"notes": ["With 2% less and more volume (steps of 0.02 in ln V), and the shape and atoms relaxed, in the same magnetic order, the pressure changes by +2.31 and −2.08 GPa, which is a bulk modulus of 110 GPa. Each 1% of volume changes a by 0.35%, b by 0.35% and c by 0.30%.", "The integral of the spin density's size, which is 2.39 μB per atom, changes by −2.90% when squeezed and by +2.82% when stretched, so d ln m/d ln V is 1.43. The net moment changes by −0.006 and 0.000 μB per formula unit."]}, "run_times": {"this_property": ["r²SCAN relaxation in a fixed cell, 6 runs (6 atoms, 1,080 k-points, spin-polarised): from 10 s (3 steps) to 27 s (4 steps) on 16 vCPUs, summing to 1.7 min."]}}